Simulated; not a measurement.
{"formula": "Tb2SnS5", "space_group": "Pbam", "property": "Mössbauer parameters", "of": {"nucleus": "119Sn"}, "method": {"name": "r²SCAN", "program": "our DFT code", "known_error": "In our tests its isomer shifts missed 27 measured ones by 0.12 mm/s on average, and its splittings were typically a quarter off, and too large for tin(II)."}, "notes": ["The parameters are for atoms at rest. Velocities are for the γ ray of 23.87 keV. The splitting has the sign of eQVzz, for the excited level's tabulated quadrupole moment Q of −132 mb (Stone, IAEA, INDC(NDS)-0833, 2021).", "The isomer shift is against CaSnO₃ or SnO₂, from the density at the nucleus by a straight line that is fitted to the measured shifts of 27 sites. How well it ranks similar crystals hasn't been tested. Any hyperfine field from the 4f moments of Tb is left out.", "Spin–orbit coupling is left out, which can move the gradients at and beside Sn. In our tests it moved some heavy elements' by next to nothing, and Bi's in Bi₂Se₃ by over half.", "The remaining notes are on the crystal's structure and ground state.", "Tb is calculated as trivalent, with its 4f electrons held in the core, so their moment and levels are left out. Its PAW file is pslibrary's, regenerated with an added f projector that was set by agreement with VASP.", "The ground state's values with spin–orbit coupling are our DFT code's without it, plus the changes that VASP finds in r²SCAN, since our DFT code can't add it with our PAW files that hold 4f electrons in the core."], "caution": "The crystal's structure or ground state is in some doubt; see the notes after the results.", "values": {"sites": {"Sn": {"isomer_shift_mm_per_s": 1.22, "quadrupole_splitting_mm_per_s": -0.28, "Vzz_1e21_V_per_m2": 3.13, "asymmetry": 0.68, "Vzz_axis": "at 66° to its shortest bond (to S)"}}}, "structure": {"cell": {"a": 7.758, "b": 11.346, "c": 3.809}, "sites": [["Tb", "4g", 0.0277, 0.3268, 0], ["Sn", "2b", 0, 0, 0.5], ["S", "2d", 0, 0.5, 0.5], ["S", "4g", 0.1686, 0.0964, 0], ["S", "4h", 0.1765, 0.806, 0.5]], "relaxed_in": "r²SCAN", "starting_structure": "a measured one from the Crystallography Open Database"}, "ground_state": {"method": "r²SCAN", "program": "our DFT code", "energy_above_hull_meV_per_atom": 8, "magnetic_order_without_4f_moments": "none"}, "notes_on_the_results": {"notes": ["By Löwdin's projections, Sn's valence shell holds 1.19 s and 1.96 p electrons, of which the p orbital along the axis of Vzz holds 0.64 electrons, and the two across it 0.66 each on average. These counts move charge from anions to cations, so they compare only between sites with like neighbours, and to about 0.03 electron. In our tests an imbalance of under 0.2 electron followed the gradient poorly. In a few test crystals an s electron was worth about +3.6 mm/s of shift, and a p electron −0.4.", "The remaining notes are on the crystal's structure and ground state.", "In r²SCAN, a gap as narrow as this crystal's is often half the real one, or less."]}, "run_times": {"this_property": ["Our DFT code, r²SCAN single point with electric field gradients (16 atoms, 120 k-points): 17 s on 4 vCPUs (AMD EPYC).", "Our DFT code, r²SCAN single point (16 atoms, 120 k-points): 24 s on 4 vCPUs (AMD EPYC).", "Together these used 2.7 vCPU-minutes."]}}